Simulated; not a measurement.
{"formula": "Nb3SeBr6Cl", "space_group": "P3m1", "property": "relaxed structure and formation energy", "method": {"name": "r²SCAN+rVV10", "program": "dft", "known_error": "On layered crystals in our tests, it missed measured formation enthalpies by 0.08 eV per atom and volumes by 1.9% on average. Its competing phases and elements may have used any of our builds. Put on one zero, their energies agreed within 0.13 meV per atom in nine of ten, but about one magnetic run in fifty ended in another state."}, "notes": ["A learned potential took the relaxation's first steps, and DFT finished it. No distortion of lower symmetry was looked for, except any that an order of spins or orbitals brings, so the crystal may be unstable against one.", "The hull is built from a list of measured and predicted phases of these elements, in the same method. Most of those were relaxed by a learned potential and then loosely by DFT, which in a few left the potential's cell as it was.", "In our tests the cohesive energies of 22 transition metals missed by 0.4 eV per atom on average, and a compound carries its elements' errors in proportion.", "A label such as Br1 counts that element's sites, in the structure's order.", "The formation energy is relative to bcc Nb, trigonal Se, solid Br₂ and Cl₂ molecules.", "Our list of phases has no other structure of this formula, so none was compared."], "caution": "Some of these results are doubtful; see the notes after them.", "structure": {"cell": {"a": 7.079, "c": 6.443}, "sites": [["Nb", "3d", 0.1369, 0.8631, 0], ["Se", "1a", 0, 0, 0.29], ["Br", "3d", 0.5018, 0.4982, 0.2259], ["Br", "3d", 0.83, 0.17, 0.7372], ["Cl", "1b", "1/3", "2/3", 0.8051]], "relaxed_in": "r²SCAN+rVV10", "before_relaxation": {"source": "a calculated one, made by putting other elements into a structure from the Materials Project or the Crystallography Open Database and relaxing it with the learned potential PET-OMat", "space_group": "P3m1", "cell": {"a": 7.174, "c": 7.324}, "sites": [["Nb", "3d", 0.1371, 0.8629, 0], ["Se", "1a", 0, 0, 0.2569], ["Br", "3d", 0.5015, 0.4985, 0.1974], ["Br", "3d", 0.8334, 0.1666, 0.7638], ["Cl", "1b", "1/3", "2/3", 0.8285]]}}, "values": {"formation_energy_eV_per_atom": -1.213, "energy_above_hull_meV_per_atom": 9, "cohesive_energy_eV_per_atom": 4.23, "band_gap_eV": 0.91, "gap_is_direct": true, "least_direct_gap_eV": 0.91, "density_g_per_cm3": 5.18, "volume_Å3_per_atom": 25.42, "magnetic_order": "none", "dimensions_of_bonding": 2, "is_polar": true, "nearest_neighbours_Å": {"Nb–Se": 2.51, "Nb–Br": 2.56, "Nb–Cl": 2.72}, "neighbours": {"Nb": "1 Se at 2.51 Å, 4 Br (2 at 2.56 and 2 at 2.69 Å), 1 Cl at 2.72 Å and 2 Nb at 2.91 Å [NbSeBr₄Cl octahedron, angles 78 to 109°]", "Se": "3 Nb at 2.51 Å", "Br1": "2 Nb at 2.69 Å (102° apart)", "Br2": "2 Nb at 2.56 Å (69° apart)", "Cl": "3 Nb at 2.72 Å"}, "lowest_mixture_of_other_formulas": [{"formula": "Nb3SeBr7", "space_group": "P3m1", "share_of_atoms": 0.857, "formation_energy_eV_per_atom": -1.156, "structure_is_by_analogy": true}, {"formula": "Nb3SeCl7", "space_group": "P-3m1", "share_of_atoms": 0.143, "formation_energy_eV_per_atom": -1.62, "structure_is_by_analogy": true}], "energy_above_that_mixture_meV_per_atom": 9}, "notes_on_the_results": {"notes": ["Through its 1 Se, 4 Br and 1 Cl, Nb shares edges with 4 Nb.", "The strongest bonds, judged by their lengths, form layers, and the shortest contact between those is Se–Br at 3.56 Å.", "No lower state came from starting with parallel or opposed spins.", "The band gap is direct, at M.", "At its size, the gap in r²SCAN+rVV10 is typically 20 to 40% too narrow, by our tests, and can be under half the real one."]}, "run_times": {"relaxation_and_ground_state": ["The learned potential PET-MAD, first guess at the structure, which DFT may not use (11 atoms): 11 s on 4 vCPUs (Intel Xeon).", "r²SCAN+rVV10 single point, 4 runs (11 atoms): from 9 s (48 k-points, light settings) to 17 s (6×6×6 k-mesh) on 4 vCPUs, summing to 56 s.", "r²SCAN+rVV10 relaxation, 2 runs (11 atoms): 9 s (80 k-points, 8 steps) and 10 s (162 k-points, 2 steps) on 16 vCPUs.", "r²SCAN+rVV10 single point with band energies (11 atoms, 5×5×5 k-mesh, bands at 75 k-points): 11 s on 16 vCPUs (AMD EPYC).", "r²SCAN+rVV10 single point with band energies (11 atoms, 5×5×5 k-mesh, bands at 29 k-points): 19 s on 4 vCPUs (Intel Xeon).", "Together these used 14 vCPU-minutes."]}}